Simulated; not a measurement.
{"series": "Ir(cod)* + O* → Ir(cyclo[CCH2CH2CHCHCH2CH2CH])* + OH* (cod is 1,5-cyclooctadiene, C8H12), on the clean faces of conductors", "what_changes": "the face", "about": "These values are gathered from the members' own records, and the series may have further members that aren't given here. A pair of members is compared in the methods that have both. The methods disagree on it if two put it in opposite orders, each by more than any stated margin, and it's otherwise too close to tell if one is within that margin. Signs are counted likewise. A percentage is null where the mean size is within the margin. Agreement between methods doesn't show that they're right.", "quantities": [{"quantity": "the reaction's energy, in eV", "methods_and_checks": ["Plane-wave PAW DFT. rev-vdW-DF2 made the structures and vibrations, from starts that learned potentials proposed, and r²SCAN+rVV10, optB88-vdW and RPBE are single points on those structures. optB88-vdW is close kin to rev-vdW-DF2, so their agreement shows little, and RPBE has no dispersion, so it binds large fragments too weakly. A star marks what is adsorbed. Each fragment is alone in its cell on a clean face, where a film that grows is crowded and rough. Energies are electronic, with no zero-point energy unless they say so. Against 9 binding energies of H, O and small molecules on Ru, Rh and Ir, derived from measurements, the mean absolute error was 0.33 eV (29% of the mean size) in rev-vdW-DF2, 0.49 (43%) in r²SCAN+rVV10, 0.33 (29%) in optB88-vdW and 0.29 (25%) in RPBE. In rev-vdW-DF2, all of them were too strong. RPBE's error is mostly that of NH₃ and two alkanes, which it binds too weakly or not at all. In rev-vdW-DF2, 7 differences between them of over 0.2 eV (0.61 on average) were 25% off, and 100% had the right sign. So rev-vdW-DF2 missed our pass mark (0.2 eV and 25%, with differences under 50% off and 85% right in sign). Trends between faces are barely tested. No measured case had a halogen, a precursor or a large ligand, or was on Mo or a compound. In all 26 whole reactions that were checked against tabulated enthalpies (of metal halides, carbonyls and RuO₄), all four methods put the way from the gaseous precursor to the film too far uphill, by a mean 1.6 to 1.9 eV a molecule (47% to 57% of the mean size). Their spread doesn't show this error, and how it's shared among the steps is unknown."], "members": [{"member": "Ir(100)", "rev-vdW-DF2": -0.27, "r²SCAN+rVV10": -0.47, "optB88-vdW": -0.08, "RPBE": 0.26}, {"member": "Ir(111)", "rev-vdW-DF2": 0.09, "r²SCAN+rVV10": -0.03, "optB88-vdW": 0.2, "RPBE": 0.51}, {"member": "Ir(211)", "rev-vdW-DF2": -0.34, "r²SCAN+rVV10": -0.44, "optB88-vdW": -0.27, "RPBE": -0.29}], "agreement": {"margin": 0.05, "all methods but RPBE": {"on_each_member's_sign": {"agree": 2, "disagree": 0, "too_close_to_tell": 1}, "on_each_pair's_order": {"agree": 2, "disagree": 0, "too_close_to_tell": 1}}, "all methods": {"on_each_member's_sign": {"agree": 1, "disagree": 1, "too_close_to_tell": 1}, "on_each_pair's_order": {"agree": 2, "disagree": 0, "too_close_to_tell": 1}}, "r²SCAN+rVV10 against rev-vdW-DF2": {"on_each_member's_sign": {"agree": 2, "disagree": 0, "too_close_to_tell": 1}, "on_each_pair's_order": {"agree": 2, "disagree": 0, "too_close_to_tell": 1}, "mean_difference": -0.14, "mean_absolute_difference_as_percent_of_the_mean_size": 60.0, "mean_absolute_difference_in_changes_between_members_as_percent_of_their_mean_size": 23.3}, "optB88-vdW against rev-vdW-DF2": {"on_each_member's_sign": {"agree": 3, "disagree": 0}, "on_each_pair's_order": {"agree": 3, "disagree": 0}, "mean_difference": 0.123, "mean_absolute_difference_as_percent_of_the_mean_size": 52.9, "mean_absolute_difference_in_changes_between_members_as_percent_of_their_mean_size": 27.9}, "RPBE against rev-vdW-DF2": {"on_each_member's_sign": {"agree": 2, "disagree": 1}, "on_each_pair's_order": {"agree": 3, "disagree": 0}, "mean_difference": 0.333, "mean_absolute_difference_as_percent_of_the_mean_size": 142.9, "mean_absolute_difference_in_changes_between_members_as_percent_of_their_mean_size": 111.6}}}, {"quantity": "the barrier, as the rise from the reactants to the highest of them, the top and the products, in eV", "methods_and_checks": ["Plane-wave PAW DFT. rev-vdW-DF2 made the structures and vibrations, from starts that learned potentials proposed, and r²SCAN+rVV10, optB88-vdW and RPBE are single points on those structures. optB88-vdW is close kin to rev-vdW-DF2, so their agreement shows little, and RPBE has no dispersion, so it binds large fragments too weakly. A star marks what is adsorbed. Each fragment is alone in its cell on a clean face, where a film that grows is crowded and rough. Energies are electronic, with no zero-point energy unless they say so. Against 15 barriers of small molecules on Ru, Rh, Ir and NiAl, derived from measurements (three are those of functionals that match molecular beams, one of them RPBE), the mean absolute error was 0.41 eV (46% of the mean size) in rev-vdW-DF2, 0.50 (55%) in r²SCAN+rVV10, 0.35 (39%) in optB88-vdW and 0.16 (18%) in RPBE. On average rev-vdW-DF2 put the 7 from the gas 0.56 eV (77%) too low, the 5 splittings on the surface 0.29 eV (31%) too low and the 3 recombinations 0.28 eV (22%) too high. In rev-vdW-DF2, 29 differences between them of over 0.2 eV (0.87 on average) were 58% off, and 86% had the right sign. So rev-vdW-DF2 missed our pass mark (0.2 eV and 25%, with differences under 50% off and 85% right in sign). RPBE met it. Trends between faces are barely tested. No measured case had a halogen, a precursor or a large ligand, or was on Mo or a silicide. In all 26 whole reactions that were checked against tabulated enthalpies (of metal halides, carbonyls and RuO₄), all four methods put the way from the gaseous precursor to the film too far uphill, by a mean 1.6 to 1.9 eV a molecule (47% to 57% of the mean size). Their spread doesn't show this error, and how it's shared among the steps is unknown."], "members": [{"member": "Ir(100)", "rev-vdW-DF2": 0.77, "r²SCAN+rVV10": 0.74, "optB88-vdW": 0.9, "RPBE": 1.21}, {"member": "Ir(111)", "rev-vdW-DF2": 1.38, "r²SCAN+rVV10": 1.47, "optB88-vdW": 1.44, "RPBE": 1.44}, {"member": "Ir(211)", "rev-vdW-DF2": 1.13, "r²SCAN+rVV10": 1.23, "optB88-vdW": 1.21, "RPBE": 1.16}], "agreement": {"margin": 0.05, "all methods but RPBE": {"on_each_member's_sign": {"agree": 3, "disagree": 0}, "on_each_pair's_order": {"agree": 3, "disagree": 0}}, "all methods": {"on_each_member's_sign": {"agree": 3, "disagree": 0}, "on_each_pair's_order": {"agree": 2, "disagree": 0, "too_close_to_tell": 1}}, "r²SCAN+rVV10 against rev-vdW-DF2": {"on_each_member's_sign": {"agree": 3, "disagree": 0}, "on_each_pair's_order": {"agree": 3, "disagree": 0}, "mean_difference": 0.0533, "mean_absolute_difference_as_percent_of_the_mean_size": 6.7, "mean_absolute_difference_in_changes_between_members_as_percent_of_their_mean_size": 21.3}, "optB88-vdW against rev-vdW-DF2": {"on_each_member's_sign": {"agree": 3, "disagree": 0}, "on_each_pair's_order": {"agree": 3, "disagree": 0}, "mean_difference": 0.09, "mean_absolute_difference_as_percent_of_the_mean_size": 8.2, "mean_absolute_difference_in_changes_between_members_as_percent_of_their_mean_size": 11.5}, "RPBE against rev-vdW-DF2": {"on_each_member's_sign": {"agree": 3, "disagree": 0}, "on_each_pair's_order": {"agree": 2, "disagree": 0, "too_close_to_tell": 1}, "mean_difference": 0.177, "mean_absolute_difference_as_percent_of_the_mean_size": 16.2, "mean_absolute_difference_in_changes_between_members_as_percent_of_their_mean_size": 67.2}}}]}